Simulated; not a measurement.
{"formula": "Na2PdF6", "space_group": "P321", "property": "band gap", "method": {"name": "HSE06, without phonons or spin–orbit coupling, but for the values that name the coupling", "program": "dft", "known_error": "We have no test on such crystals, and in our tests on nine compounds of Pd, Pt or Ir without moments, none an oxide, fluoride or chloride, HSE06 missed the measured gap by 0.3 eV on average, either way."}, "notes": ["If this gap lies between the filled and the empty d levels of Pd, excitations within that shell can absorb light far below it."], "structure": {"cell": {"a": 9.215, "c": 5.134}, "sites": [["Na", "3e", 0.3691, 0, 0], ["Na", "3f", 0.7034, 0, 0.5], ["Pd", "1a", 0, 0, 0], ["Pd", "2d", "1/3", "2/3", 0.5038], ["F", "6g", 0.0931, 0.1993, 0.7927], ["F", "6g", 0.1368, 0.5871, 0.7161], ["F", "6g", 0.221, 0.469, 0.2922]], "relaxed_in": "r²SCAN", "starting_structure": "a calculated one from the Materials Project"}, "values": {"band_gap_eV": 4.61, "gap_type": "indirect, but nearly direct", "valence_top_at": "A", "conduction_bottom_at": "L", "least_direct_gap_eV": 4.63, "least_direct_gap_at": "A", "band_gap_with_spin_orbit_eV": 4.58}, "ground_state": {"method": "r²SCAN", "program": "dft", "energy_above_hull_meV_per_atom": 0, "band_gap_eV": 2.79, "magnetic_order": "none"}, "notes_on_the_results": {"notes": ["The gap with spin–orbit coupling is HSE06's, less the 0.03 eV that the coupling takes from the gap in r²SCAN on this structure."]}, "run_times": {"this_property": ["HSE06 single point with band energies (27 atoms, 36 k-points, bands at 2 k-points): 72 s on 16 vCPUs (Intel Xeon).", "r²SCAN+SOC single point with band energies (27 atoms, 36 k-points, with a search for the band edges over many further k-points): 2.3 min on 16 vCPUs (Intel Xeon).", "Together these used 57 vCPU-minutes.", "Of these, the runs added for a study of the band edges with spin–orbit coupling (methods run: r²SCAN+SOC) used 37 vCPU-minutes.", "A calculation may also rest on runs that weren't added for it."]}}